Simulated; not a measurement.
{"formula": "Ag2InAlTe4", "space_group": "I-4", "property": "relaxed structure and formation energy", "method": {"name": "r²SCAN+rVV10", "program": "dft", "known_error": "On compounds with a large volume per atom in our tests, it missed measured formation enthalpies by 0.06 eV per atom and volumes by 1.7% on average. Its competing phases and elements may have used one too. Put on one zero, their energies agreed within 0.13 meV per atom in nine of ten, but about one magnetic run in fifty ended in another state."}, "notes": ["A learned potential took the relaxation's first steps, and DFT finished it. No distortion of lower symmetry was looked for, except any that an order of spins or orbitals brings, so the crystal may be unstable against one.", "The values with spin–orbit coupling rest on a further run, with no atom moved. All the others leave it out.", "The hull is built from a list of measured and predicted phases of these elements, in the same method. Most of those were relaxed by a learned potential and then loosely by DFT, which in a few left the potential's cell as it was.", "In our tests the cohesive energies of 22 transition metals missed by 0.4 eV per atom on average, and a compound carries its elements' errors in proportion.", "A label such as Ag1 counts that element's sites, in the structure's order.", "The formation energy is relative to fcc Ag, fcc In, fcc Al and trigonal Te.", "Our list of phases has no other structure of this formula, so none was compared.", "r²SCAN+rVV10 puts Cu's and Ag's filled d levels too high, so such a compound's gap is typically 0.6 to 1.1 eV too narrow, and can close.", "With spin–orbit coupling a gap in r²SCAN+rVV10 is usually too narrow, so it needn't be nearer the real one than the gap without."], "structure": {"cell": {"a": 6.407, "c": 12.401}, "sites": [["Ag", "2a", 0, 0, 0], ["Ag", "2c", 0, 0.5, 0.25], ["In", "2b", 0, 0, 0.5], ["Al", "2d", 0, 0.5, 0.75], ["Te", "8g", 0.2374, 0.2584, 0.8693]], "relaxed_in": "r²SCAN+rVV10", "before_relaxation": {"source": "a calculated one, made by putting other elements into a structure from the Materials Project or the Crystallography Open Database and relaxing it with the learned potential PET-OMat", "space_group": "I-4", "cell": {"a": 6.498, "c": 12.59}, "sites": [["Ag", "2a", 0, 0, 0], ["Ag", "2c", 0, 0.5, 0.25], ["In", "2b", 0, 0, 0.5], ["Al", "2d", 0, 0.5, 0.75], ["Te", "8g", 0.2365, 0.2582, 0.869]]}}, "values": {"formation_energy_eV_per_atom": -0.361, "energy_above_hull_meV_per_atom": 0, "cohesive_energy_eV_per_atom": 3.2, "band_gap_eV": 1.09, "gap_is_direct": true, "least_direct_gap_eV": 1.09, "density_g_per_cm3": 5.66, "volume_Å3_per_atom": 31.81, "magnetic_order": "none", "formation_energy_with_spin_orbit_eV_per_atom": -0.353, "band_gap_with_spin_orbit_eV": 0.91, "least_direct_gap_with_spin_orbit_eV": 0.91, "dimensions_of_bonding": 3, "is_polar": false, "nearest_neighbours_Å": {"Al–Te": 2.63, "Ag–Te": 2.77, "In–Te": 2.8}, "neighbours": {"Ag1": "4 Te at 2.77 Å [AgTe₄ tetrahedron]", "Ag2": "4 Te at 2.79 Å [AgTe₄ tetrahedron, angles 106 to 116°]", "In": "4 Te at 2.80 Å [InTe₄ tetrahedron]", "Al": "4 Te at 2.63 Å [AlTe₄ tetrahedron]", "Te": "1 Al at 2.63 Å, 2 Ag at 2.77 and 2.79 Å and 1 In at 2.80 Å"}, "lowest_mixture_of_other_formulas": [{"formula": "AgAlTe2", "space_group": "I-42d", "share_of_atoms": 0.5, "formation_energy_eV_per_atom": -0.398, "structure_is_from": "the Materials Project"}, {"formula": "AgInTe2", "space_group": "I-42d", "share_of_atoms": 0.5, "formation_energy_eV_per_atom": -0.325, "structure_is_from": "the Materials Project"}], "energy_above_that_mixture_meV_per_atom": 0}, "notes_on_the_results": {"notes": ["Through its 4 Te, each Ag shares corners with 4 Ag (Ag–Te–Ag 107°), 4 In and 4 Al. Through its 4 Te, In shares corners with 8 Ag and 4 Al. Through its 4 Te, Al shares corners with 8 Ag and 4 In.", "The relaxed crystal is itself among the listed phases, one from OQMD.", "No moments survive from a start with parallel spins.", "The band gap is direct, at Γ."]}, "run_times": {"relaxation_and_ground_state": ["r²SCAN+rVV10 single point, 3 runs (8 atoms): from 5 s (3×3×3 k-mesh) to 8 s (144 k-points) on 4 vCPUs (AMD EPYC), summing to 21 s.", "r²SCAN+rVV10 relaxation (8 atoms, 32 k-points, 5 steps): 8 s on 4 vCPUs (AMD EPYC).", "r²SCAN+rVV10 single point with band energies, 2 runs (8 atoms, 36 k-points): 5 s (bands at 3 k-points) and 12 s (bands at 49 k-points) on 4 vCPUs (AMD EPYC).", "r²SCAN+rVV10+SOC single point with band energies, 2 runs (8 atoms, 3×3×3 k-mesh): 6 s (with a search for the band edges over many further k-points) and 7 s (bands at 8 k-points) on 16 vCPUs (AMD EPYC).", "Together these used 6.5 vCPU-minutes."]}}